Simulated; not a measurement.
{"formula": "MgNiRhSb", "space_group": "F-43m", "property": "orbital make-up of the electronic states", "method": {"name": "r²SCAN, with Löwdin's projections of the states", "program": "our DFT code", "known_error": "In our tests on 61 crystals, our DFT code and VASP agreed within 0.05 eV on a centre and 1 point on a share nine times in ten, but another choice of orbitals often changes a share by 10 to 60% of itself, and typically moves a centre by 0.1 eV, or by 0.3 for an early metal's d and 0.7 for a metal's p."}, "notes": ["Our DFT code projects the states on free atoms' orbitals, made orthogonal by Löwdin's method, and our own script averages over energy, so counts and shares are approximate.", "A shell's centre is the mean energy of the middle 80% of its filled states, over all its element's atoms, and its marks are the means around their 10% and 90% points. Its count includes its share of the bonds, so a formally empty shell has one too.", "Energies are from the Fermi level, and states are counted down to −12 eV, or −17 for Sb 5s and Sb 5p. A shell may have gaps between its marks, so its centre is a mean and needn't be a level. Weight in a distant band can pull a mark far out, and the centre too.", "Densities of states are of both spins, and are converged to about 5%, except beside narrow peaks and in dips. Those at the Fermi level are averaged over about 0.1 eV, so beside a steep edge they take in its tail.", "The rest of the states lies in shells that aren't named, such as most elements' outer s, or in no orbital, as between the atoms. Most metals' empty p shells aren't projected on, so their neighbours' counts and shares take in part of that weight.", "These states are calculated without spin–orbit coupling, which would split Sb 5p."], "structure": {"cell": {"a": 6.226}, "sites": [["Mg", "4a", 0, 0, 0], ["Ni", "4c", 0.25, 0.25, 0.25], ["Rh", "4d", 0.75, 0.75, 0.75], ["Sb", "4b", 0.5, 0.5, 0.5]], "relaxed_in": "r²SCAN", "starting_structure": "a calculated one from the Open Quantum Materials Database"}, "values": {"filled_shells": {"Ni 3d": {"electrons_per_atom": 9.1, "centre_eV": -1.85, "lower_mark_eV": -3.3, "upper_mark_eV": -0.8}, "Rh 4d": {"electrons_per_atom": 8.8, "centre_eV": -2.76, "lower_mark_eV": -5.1, "upper_mark_eV": -1.0}, "Sb 5s": {"electrons_per_atom": 1.6, "centre_eV": -11.05, "lower_mark_eV": -11.9, "upper_mark_eV": -7.0}, "Sb 5p": {"electrons_per_atom": 3.8, "centre_eV": -4.93, "lower_mark_eV": -6.8, "upper_mark_eV": -1.5}}, "states_at_the_fermi_level_per_eV_per_atom": 0.6, "mean_states_per_eV_per_atom_in_ranges_from_the_fermi_level": {"−1.5 to 0 eV": 0.7, "−0.3 to 0 eV": 0.77, "0 to 0.3 eV": 0.52, "0 to 1.5 eV": 0.32}, "shares_at_the_fermi_level_percent": {"Rh 4d": 33, "Ni 3d": 32, "Sb 5p": 20, "Sb 5s": 4, "the rest": 12}, "states_at_the_fermi_level_per_eV_per_atom_of_its_element": {"Ni 3d": 0.76, "Rh 4d": 0.8, "Sb 5s": 0.086, "Sb 5p": 0.47}}, "ground_state": {"method": "r²SCAN", "program": "our DFT code", "energy_above_hull_meV_per_atom": 143, "magnetic_order": "none"}, "notes_on_the_results": {"notes": ["Within 1.5 eV of the Fermi level the density of states, per eV and atom and averaged over about 0.1 eV, is highest (2.12) at the lower end of that range. Within 1.5 eV of the Fermi level it is lowest (0.11) at the upper end of that range."]}, "run_times": {"this_property": ["Our DFT code, r²SCAN single point with density of states (4 atoms, 10×10×10 k-mesh, 18×18×18 k-mesh for the density of states): 30 s on 4 vCPUs (Intel Xeon)."]}}